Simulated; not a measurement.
{"formula": "C2H7IN6", "space_group": "Pna2_1", "property": "electric field gradients and quadrupole couplings", "method": {"name": "r²SCAN+rVV10", "program": "dft", "known_error": "In our tests on 74 crystals, 83 quadrupole couplings of various elements lay typically 10% from the measured ones, and within 25% four times in five, though small ones can be far off."}, "notes": ["The gradients are for atoms at rest. Vzz is the tensor's principal value of largest size. A coupling is the size of eQVzz/h, for the isotope's tabulated quadrupole moment Q (Stone, IAEA, INDC(NDS)-0833, 2021). A site's number counts its element's sites in the structure's order.", "Spin–orbit coupling is left out, which can move the gradients at and beside I. In our tests it moved some heavy elements' by next to nothing, and Bi's in Bi₂Se₃ by over half.", "Our tests had no ²H, and no ¹⁴N in a molecule. Where water or a CH₃, NH₃ or NH₄ group turns, a measured coupling is an average, and can be far smaller.", "The remaining notes are on the crystal's structure and ground state.", "In a crystal of molecules, the gap in r²SCAN+rVV10 was typically 35 to 45% narrower than by G₀W₀ in our tests.", "With spin–orbit coupling a gap in r²SCAN+rVV10 is usually too narrow, so it needn't be nearer the real one than the gap without."], "caution": "Some of these results are doubtful; see the notes after them.", "values": {"sites": {"C1": {"Vzz_1e21_V_per_m2": 4.56, "asymmetry": 0.1}, "C2": {"Vzz_1e21_V_per_m2": 1.06, "asymmetry": 0.8}, "H1": {"Vzz_1e21_V_per_m2": 3.2, "asymmetry": 0.2, "isotope": "2H", "quadrupole_coupling_size_MHz": 0.221, "highest_NQR_line_MHz": 0.177}, "H2": {"Vzz_1e21_V_per_m2": 2.66, "asymmetry": 0.09, "isotope": "2H", "quadrupole_coupling_size_MHz": 0.184, "highest_NQR_line_MHz": 0.142}, "H3": {"Vzz_1e21_V_per_m2": 3.13, "asymmetry": 0.21, "isotope": "2H", "quadrupole_coupling_size_MHz": 0.216, "highest_NQR_line_MHz": 0.174}, "H4": {"Vzz_1e21_V_per_m2": 3.1, "asymmetry": 0.19, "isotope": "2H", "quadrupole_coupling_size_MHz": 0.214, "highest_NQR_line_MHz": 0.171}, "H5": {"Vzz_1e21_V_per_m2": 2.7, "asymmetry": 0.09, "isotope": "2H", "quadrupole_coupling_size_MHz": 0.187, "highest_NQR_line_MHz": 0.144}, "H6": {"Vzz_1e21_V_per_m2": 2.71, "asymmetry": 0.09, "isotope": "2H", "quadrupole_coupling_size_MHz": 0.187, "highest_NQR_line_MHz": 0.145}, "H7": {"Vzz_1e21_V_per_m2": 3.14, "asymmetry": 0.17, "isotope": "2H", "quadrupole_coupling_size_MHz": 0.217, "highest_NQR_line_MHz": 0.172}, "N1": {"Vzz_1e21_V_per_m2": -8.73, "asymmetry": 0.76, "isotope": "14N", "quadrupole_coupling_size_MHz": 4.31, "highest_NQR_line_MHz": 4.06}, "N2": {"Vzz_1e21_V_per_m2": -7.59, "asymmetry": 0.54, "isotope": "14N", "quadrupole_coupling_size_MHz": 3.75, "highest_NQR_line_MHz": 3.32}, "N3": {"Vzz_1e21_V_per_m2": -8.75, "asymmetry": 0.75, "isotope": "14N", "quadrupole_coupling_size_MHz": 4.33, "highest_NQR_line_MHz": 4.06}, "N4": {"Vzz_1e21_V_per_m2": -12.3, "asymmetry": 0.93, "isotope": "14N", "quadrupole_coupling_size_MHz": 6.09, "highest_NQR_line_MHz": 5.99}, "N5": {"Vzz_1e21_V_per_m2": -7.89, "asymmetry": 0.5, "isotope": "14N", "quadrupole_coupling_size_MHz": 3.9, "highest_NQR_line_MHz": 3.42}, "N6": {"Vzz_1e21_V_per_m2": -9.65, "asymmetry": 0.25, "isotope": "14N", "quadrupole_coupling_size_MHz": 4.77, "highest_NQR_line_MHz": 3.88}, "I": {"Vzz_1e21_V_per_m2": 8.71, "asymmetry": 0.32, "Vzz_axis": "at 20° to the line to its nearest atom, an H", "isotope": "127I", "quadrupole_coupling_size_MHz": 145, "highest_NQR_line_MHz": 42.6}}}, "structure": {"cell": {"a": 9.173, "b": 16.96, "c": 4.876}, "sites": [["C", "4a", 0.0886, 0.1559, 0], ["C", "4a", 0.1702, 0.8899, 0.4897], ["H", "4a", 0.0498, 0.4427, 0.2175], ["H", "4a", 0.0677, 0.2185, 1.0342], ["H", "4a", 0.1147, 0.5302, 0.1033], ["H", "4a", 0.1662, 0.8001, 0.2123], ["H", "4a", 0.1833, 0.1375, 0.1177], ["H", "4a", 0.1063, 0.1439, 0.7828], ["H", "4a", 0.1689, 0.3513, 0.7388], ["N", "4a", 0.026, 0.944, 0.7992], ["N", "4a", 0.0353, 0.8894, 0.5956], ["N", "4a", 0.1493, 0.9773, 0.8254], ["N", "4a", 0.1192, 0.4701, 0.0834], ["N", "4a", 0.2232, 0.847, 0.2894], ["N", "4a", 0.2407, 0.9456, 0.6349], ["I", "4a", 0.0688, 0.6793, 0.9764]], "relaxed_in": "r²SCAN+rVV10", "starting_structure": "a measured one from the Crystallography Open Database"}, "ground_state": {"method": "r²SCAN+rVV10", "program": "dft", "energy_above_hull_meV_per_atom": 281, "magnetic_order": "none"}, "notes_on_the_results": {"notes": ["By Löwdin's projections, I's p orbital along the axis of Vzz holds 1.84 electrons, and the two across it 1.92 each on average. These counts move charge from anions to cations, so they compare only between sites with like neighbours, and to about 0.03 electron. In our tests an imbalance of under 0.2 electron followed the gradient poorly.", "Where the asymmetry is near 1, Vzz's sign and axis say little.", "The remaining notes are on the crystal's structure and ground state.", "Its volume ends 5% smaller and its cell's c ends 11% shorter than in the measured structure from which it began. The calculation leaves out thermal and zero-point expansion."]}, "run_times": {"this_property": ["r²SCAN+rVV10 single point with electric field gradients (64 atoms, 60 k-points): 35 s on 16 vCPUs (Intel Xeon).", "r²SCAN+rVV10 single point (64 atoms, 60 k-points): 66 s on 16 vCPUs (Intel Xeon).", "Together these used 27 vCPU-minutes."]}}